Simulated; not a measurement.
{"formula": "NaSnN", "space_group": "P6_3mc", "property": "electronic permittivity and Born charges", "method": {"name": "HSE06 perturbation theory, with the ions held, on the structure from r²SCAN+rVV10", "program": "dft", "known_error": "In our tests of HSE06 on 19 crystals without moments, the electronic permittivity was typically 2% from the measured one, and at worst 35% too low."}, "notes": ["The indices and the reflectance, at normal incidence, hold well below the gap and above the vibrations, and the polarisability is by Clausius and Mossotti's relation. A single permittivity is a mean over directions, and the single index and the reflectance follow from the mean electronic permittivity. The principal indices are listed lowest first, and the birefringence is their spread.", "Tensors have x along a and y in the plane of a and b, and a Born tensor is that of the atom at its site's listed position, with a row for each direction of the field.", "The structure's stability wasn't tested in HSE06.", "The values leave out spin–orbit coupling.", "The remaining notes are on the crystal's structure and ground state.", "One of its competing phases is an azide, and r²SCAN makes azides too stable beside N₂. So an azide can seem stable though the real one would release energy by giving off N₂.", "The gap in r²SCAN+rVV10 is typically 20 to 30% too narrow, by our tests."], "caution": "Some of these results are doubtful; see the notes after them.", "structure": {"cell": {"a": 3.32, "c": 10.806}, "sites": [["Na", "2b", "1/3", "2/3", 0], ["Sn", "2a", 0, 0, 0.2443], ["N", "2b", "1/3", "2/3", 0.6456]], "relaxed_in": "r²SCAN+rVV10", "starting_structure": "a measured one from the Crystallography Open Database"}, "values": {"electronic_permittivity": 7.12, "refractive_index": 2.67, "principal_refractive_indices": [2.266, 2.849, 2.849], "birefringence": 0.584, "reflectance_below_the_gap": 0.207, "electronic_polarisability_Å3_per_formula_unit": 8.26, "electronic_permittivity_tensor": [[8.12, 0, 0], [0, 8.12, 0], [0, 0, 5.13]], "born_charges_e": [{"site": "Na", "mean": 1.11, "tensor": [[0.92, 0, 0], [0, 0.92, 0], [0, 0, 1.49]]}, {"site": "Sn", "mean": 1.84, "tensor": [[2.53, 0, 0], [0, 2.53, 0], [0, 0, 0.48]]}, {"site": "N", "mean": -2.95, "tensor": [[-3.45, 0, 0], [0, -3.45, 0], [0, 0, -1.97]]}]}, "ground_state": {"method": "r²SCAN+rVV10", "program": "dft", "energy_above_hull_meV_per_atom": 0, "magnetic_order": "none"}, "notes_on_the_results": {"notes": ["Those differ slightly, which adds to the error of any difference between the runs, and can by itself fail a check.", "The field's k-mesh was a little too coarse. So HSE06's response is corrected by two thirds of the change that r²SCAN shows from that mesh to a converged one, since HSE06's electronic permittivity changed by about that share in our tests. Uncorrected, the mean electronic permittivity is 6.94."]}, "run_times": {"this_property": ["HSE06 single point (6 atoms, 54 k-points): 7 s on 16 vCPUs (AMD EPYC).", "HSE06 DFPT permittivity and Born charges with their ground state (6 atoms, 54 k-points): 1.9 min on 16 vCPUs (AMD EPYC).", "r²SCAN DFPT permittivity and Born charges with their ground state (6 atoms, 54 k-points): 24 s on 4 vCPUs (Intel Xeon).", "r²SCAN DFPT permittivity and Born charges with their ground state (6 atoms, 192 k-points, further k-points of its own for the field's response): 26 s on 4 vCPUs (AMD EPYC).", "Together these used 36 vCPU-minutes."]}}